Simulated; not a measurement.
{"formula": "Mn2NiZn9", "space_group": "P-1", "property": "relaxed structure and formation energy", "method": {"name": "r²SCAN", "program": "dft", "known_error": "On magnetic metals in our tests, it missed measured formation enthalpies by 0.08 eV per atom and volumes by 2% on average. Its competing phases and elements may have used any of our builds. Put on one zero, their energies agreed within 0.13 meV per atom in nine of ten, but about one magnetic run in fifty ended in another state."}, "notes": ["A learned potential took the relaxation's first steps, and DFT finished it. No distortion of lower symmetry was looked for, except any that an order of spins or orbitals brings, so the crystal may be unstable against one.", "The hull is built from a list of measured and predicted phases of these elements, in the same method. Most of those were relaxed by a learned potential and then loosely by DFT, which in a few left the potential's cell as it was.", "In our tests the cohesive energies of 22 transition metals missed by 0.4 eV per atom on average, and a compound carries its elements' errors in proportion.", "The states at the Fermi level are averaged over about 0.1 eV.", "A label such as Zn1 counts that element's sites, in the structure's order.", "The formation energy is relative to antiferromagnetic δ-Mn (lower in r²SCAN than its usual form), ferromagnetic fcc Ni and hcp Zn.", "Our list of phases has no other structure of this formula, so none was compared.", "r²SCAN can give a metal moments that are too large, or that the real one lacks, and can choose the wrong order."], "caution": "Some of these results are doubtful; see the notes after them.", "structure": {"cell": {"a": 4.534, "b": 6.129, "c": 6.585, "alpha": 68.48, "beta": 86.53, "gamma": 74.04}, "sites": [["Mn", "2i", 0.0881, 0.2428, 0.5849], ["Ni", "1a", 0, 0, 0], ["Zn", "1h", 0.5, 0.5, 0.5], ["Zn", "2i", 0.1514, 0.5151, 0.1665], ["Zn", "2i", 0.255, 0.7547, 0.7552], ["Zn", "2i", 0.3184, 0.0061, 0.3221], ["Zn", "2i", 0.4258, 0.2408, 0.9167]], "relaxed_in": "r²SCAN", "before_relaxation": {"source": "a calculated one from the Alexandria database", "space_group": "P-1", "cell": {"a": 4.631, "b": 6.092, "c": 6.629, "alpha": 69.54, "beta": 88.8, "gamma": 74.68}, "sites": [["Mn", "2i", 0.0867, 0.248, 0.5819], ["Ni", "1a", 0, 0, 0], ["Zn", "1h", 0.5, 0.5, 0.5], ["Zn", "2i", 0.1565, 0.5157, 0.1702], ["Zn", "2i", 0.2459, 0.7587, 0.7542], ["Zn", "2i", 0.3221, 0.0012, 0.3284], ["Zn", "2i", 0.4176, 0.2414, 0.917]]}}, "values": {"formation_energy_eV_per_atom": -0.07, "energy_above_hull_meV_per_atom": 70, "cohesive_energy_eV_per_atom": 2.1, "band_gap_eV": 0.0, "states_at_fermi_level_per_eV_per_atom": 0.31, "unenhanced_sommerfeld_coefficient_mJ_per_K2_per_mol_of_atoms": 0.72, "density_g_per_cm3": 7.69, "volume_Å3_per_atom": 13.62, "magnetic_order": "antiferromagnetic", "kind_of_order_is_decided_in_this_method": false, "net_moment_μB_per_formula_unit": 0.0, "dimensions_of_bonding": 3, "is_polar": false, "nearest_neighbours_Å": {"Zn–Zn": 2.58, "Ni–Zn": 2.59, "Mn–Zn": 2.6}, "neighbours": {"Mn": "10 Zn at 2.60 to 2.80 Å, 1 Ni at 2.66 Å and 1 Mn at 2.82 Å [cuboctahedron]", "Ni": "10 Zn at 2.59 to 2.66 Å and 2 Mn at 2.66 Å [cuboctahedron]", "Zn1": "4 Mn at 2.67 Å and 8 Zn at 2.67 to 2.78 Å [cuboctahedron]", "Zn2 and Zn3": "2 Mn at 2.60 to 2.80 Å, 9 Zn at 2.59 to 2.82 Å and 1 Ni at 2.61 to 2.66 Å [cuboctahedron]", "Zn4": "8 Zn at 2.58 to 2.91 Å, 3 Mn (1 at 2.61, 1 at 2.64 and 1 at 2.68 Å) and 1 Ni at 2.65 Å [cuboctahedron]", "Zn5": "9 Zn at 2.58 to 2.82 Å, 2 Ni at 2.59 and 2.66 Å and 1 Mn at 2.74 Å [cuboctahedron]"}, "lowest_mixture_of_other_formulas": [{"formula": "Ni2Zn11", "space_group": "I-43m", "share_of_atoms": 0.542, "formation_energy_eV_per_atom": -0.168, "structure_is_from": "the Materials Project"}, {"formula": "MnZn2", "space_group": "P6_3/mmc", "share_of_atoms": 0.375, "formation_energy_eV_per_atom": -0.105, "structure_is_by_analogy": true}, {"formula": "MnZn", "space_group": "Pm-3m", "share_of_atoms": 0.083, "formation_energy_eV_per_atom": -0.111, "structure_is_from": "the Materials Project"}], "energy_above_that_mixture_meV_per_atom": 70}, "notes_on_the_results": {"notes": ["The magnetic order is undecided, since the lowest states are too close to rank with confidence."]}, "run_times": {"relaxation_and_ground_state": ["The learned potential PET-OMat, first guess at the structure, which DFT may not use (12 atoms): 9 s on 4 vCPUs (AMD EPYC).", "r²SCAN single point (12 atoms, 60 k-points, spin-polarised): 17 s on 4 vCPUs (AMD EPYC).", "r²SCAN single point, 25 runs (spin-polarised): from 13 s (12 atoms, 240 k-points, light settings) to 97 s (24 atoms, 288 k-points) on 16 vCPUs, summing to 14 min.", "r²SCAN relaxation, 6 runs (spin-polarised): from 35 s (12 atoms, 240 k-points, 7 steps) to 2.1 min (24 atoms, 140 k-points, 7 steps) on 16 vCPUs (AMD EPYC), summing to 9.0 min.", "r²SCAN single point with band energies (24 atoms, 288 k-points, bands at 424 k-points, spin-polarised): 3.6 min on 16 vCPUs (AMD EPYC).", "Together these used 7.2 vCPU-hours."]}}